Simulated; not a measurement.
{"formula": "CaGa4", "space_group": "C2/m", "property": "surface energy and work function", "of": {"face": "(1 0 0)", "termination": "Ga, with CaGa2 at 0.51 Å beneath it as cut"}, "method": {"name": "r²SCAN on a slab", "program": "dft", "known_error": "In our r²SCAN tests, work functions were 0.2 eV too low on average and up to 0.7 (37 faces of 16 crystals), and five elements' mean surface energies within 21% of measurement; compounds' are untested."}, "notes": ["The surface stress is rough: in our test on one face of a metal, it went from 0.8 to 1.9 N/m with the mesh and the thickness.", "The cut breaks 21.6 Ca–Ga (3.22 to 3.50 Å) and 16.2 Ga–Ga (2.62 to 3.08 Å) bonds per nm², for the two new faces together.", "The slab is bare and stoichiometric. A learned potential (PET-OMat) chose its cut and starting positions, from which r²SCAN relaxed it. A reconstruction may have been missed, and no other thickness was tried."], "values": {"surface_energy_J_per_m2": 0.6, "work_function_eV": 3.93, "tensile_surface_stress_averaged_over_directions_N_per_m": 2.0, "outer_atoms_move_out_from_slab_middle_A": {"Ga": -0.08}}, "structure": {"cell": {"a": 6.146, "b": 6.092, "c": 6.07, "beta": 119.13}, "sites": [["Ca", "2a", 0, 0, 0], ["Ga", "4h", 0, 0.2313, 0.5], ["Ga", "4i", 0.4049, 0, 0.7689]], "relaxed_in": "r²SCAN", "starting_structure": "a calculated one from the Materials Project", "slab": {"atoms": 30, "thickness_A": 16.1, "surface_cell": {"a": 6.07, "b": 6.09, "gamma": 90.0}}}, "ground_state": {"method": "r²SCAN", "program": "dft", "energy_above_hull_meV_per_atom": 0, "magnetic_order": "none"}, "run_times": {"this_property": ["The learned potential PET-OMat, first guess at the structure, which DFT may not use (5 atoms): 12 s on 4 vCPUs (Intel Xeon).", "The learned potential PET-OMat, screening and relaxations of candidate slabs, 3 runs (at most 112 atoms): from 34 s (1 face) to 3.4 min (12 faces) on 16 vCPUs, summing to 4.8 min.", "r²SCAN relaxation in a fixed cell, 5 runs (cell with vacuum): from 32 s (30 atoms, 36 k-points, 4 steps) to 94 s (40 atoms, 36 k-points, 4 steps) on 16 vCPUs (AMD EPYC), summing to 4.5 min.", "r²SCAN single point, 10 runs: from 17 s (5 atoms, 13×13×13 k-mesh) to 1.7 min (30 atoms, 91 k-points, cell with vacuum) on 16 vCPUs (AMD EPYC), summing to 8.2 min.", "Together these used 4.7 vCPU-hours.", "These runs were for 5 cuts of its faces together."]}}